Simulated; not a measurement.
{"formula": "InAs", "space_group": "Fm-3m", "property": "lattice thermal conductivity", "of": {"temperature_K": 600}, "method": {"name": "the phonons' Boltzmann equation with three-phonon, four-phonon and isotope scattering but none by electrons, and wave-like tunnelling between branches, on forces from r²SCAN", "program": "The DFT code, phono3py 4.13 and FourPhonon 1.3, with our own scripts for the force constants", "known_error": "In our tests near 300 K, some in PBEsol, crystals that were too anharmonic for this method or had imaginary modes came out at 0.3 to 4 times the measured value."}, "notes": ["In r²SCAN the crystal has no gap, or one of under 0.1 eV. Heat that electrons carry, which is most of a good metal's, is left out, and so is their scattering of phonons. In our test, InAs, InSb and black phosphorus, whose calculated gaps are under 0.1 eV, came within 13% of their measured conductivities. Cu, TiC and θ-TaN came within 15% of the lattice's part in published calculations that have that scattering, but W was 4 times as high. Al was about 2 to 3.5 times as high as published even without it. TiN, HfN, TaC and NbC, which were checked for their high values, were 4 to 9 times as high as published lattice parts.", "The supercells' electrons are smeared by 0.2 eV, which weakens any anomaly that comes from the Fermi surface.", "Wavevectors q are in the reciprocal axes of the conventional cell.", "The remaining notes are on the crystal's structure and ground state.", "A real form can lie above another if it is made at high pressure or temperature. DFT can also misrank two forms, as r²SCAN puts rutile above anatase, and hcp Co above bcc."], "caution": "Some of these results are doubtful; see the notes after them.", "structure": {"cell": {"a": 5.685}, "sites": [["In", "4a", 0, 0, 0], ["As", "4b", 0.5, 0.5, 0.5]], "relaxed_in": "r²SCAN", "starting_structure": "a calculated one from the Materials Project"}, "values": {"conductivity_W_per_m_K": null}, "ground_state": {"method": "r²SCAN", "program": "dft", "energy_above_hull_meV_per_atom": 241, "magnetic_order": "none"}, "notes_on_the_results": {"notes": ["The conductivity isn't settled, since in displacements as large as thermal motion's at 600 K the cubic forces are 44.9% of the harmonic ones, and we trust force constants of the lattice at rest only up to 30%. The fitted force constants give no imaginary phonon.", "Its phonons' widths are on average 17.7% of their frequencies, counting none as over 100%, where we trust this perturbation theory only up to 8%. The solution itself came to 1.37 W/(m K), as a mean over directions. That and the figures below may be far off, and count as no values. In our tests, crystals that were too anharmonic mostly came out at 0.4 to 0.9 times their measured conductivities, but CuI at 4 times. The force constants were fitted to the forces in 72 randomly displaced supercells, without the long-range forces of Born charges, which need a gap.", "The heat capacity is 1.79 MJ/(m³ K). In displacements as large as classical thermal motion's, the cubic forces are 45% of the harmonic ones. The strongest bonds set that figure, which says little of a loosely held atom. Over all the modes, most of which carry little heat, the phonons' widths are on average 17.7% of their frequencies. Four-phonon collisions make 27% of the scattering of those that carry the heat.", "Half of the heat is carried by phonons below 63 cm⁻¹, and nine tenths below 117, in a spectrum that reaches 171. Half is carried by free paths of over 2.0 nm, in modes that hold 9.0% of the heat capacity. Half is carried by phonons that are faster than 2.0 km/s, and half by those that live longer than 0.91 ps. These medians follow whichever modes still carry the heat, so more scattering can raise them.", "By frequency, in steps of 20 cm⁻¹ from zero, the shares of the heat are 14, 12, 19, 22, 13, 11 and 6%, with 2% above 140. By branch, counted from the lowest at each wavevector, they are 30, 29, 23, 8, 8 and 2%.", "These are the 8 modes with the largest shares of the heat on this mesh of 9,261 wavevectors, each with its number of equivalent wavevectors, its frequency, speed and lifetime, and their joint share: branch 3 at q = (1/21, 1/21, 1/21), ×8, 19 cm⁻¹, 3.9 km/s, 18 ps, 3.4%; branch 1 at q = (2/21, 0, 0), ×6, 10 cm⁻¹, 1.8 km/s, 96 ps, 2.8%; branch 2 at q = (2/21, 0, 0), ×6, 10 cm⁻¹, 1.8 km/s, 96 ps, 2.8%; branch 1 at q = (2/21, 2/21, 0), ×12, 15 cm⁻¹, 1.9 km/s, 48 ps, 2.5%; branch 1 at q = (4/21, 2/21, 0), ×24, 23 cm⁻¹, 1.8 km/s, 19 ps, 1.4%; branch 1 at q = (1/7, 1/21, 1/21), ×24, 19 cm⁻¹, 2.2 km/s, 6.9 ps, 0.9%; branch 2 at q = (1/7, 1/21, 1/21), ×24, 21 cm⁻¹, 2.6 km/s, 4.7 ps, 0.9%; branch 1 at q = (5/21, 1/7, 1/21), ×48, 32 cm⁻¹, 2.0 km/s, 4.4 ps, 0.8%. The modes nearest Γ also stand for the longer waves that the mesh misses, so their shares, and those of the lowest frequencies, depend on the mesh. The four-phonon rates are sampled at random, so the lifetime and share of a mode that is scattered mostly that way can be far off.", "It would be 45% higher without four-phonon scattering, the same with one isotope of each element, and 6% lower by relaxation times, which treat every collision as resisting the flow. Tunnelling between modes gives 18% of it, or 0.24 W/(m K), which is left out of the shares of the heat above. Our own correction for the longest sound waves, which phono3py's mesh samples poorly, gives 4% of the conductivity. In grains of 100 nm, whose walls scatter every phonon, it is 1.26 W/(m K), or 92% as much. Of the heat in those grains, tunnelling aside, half is carried below 65 cm⁻¹ and nine tenths below 119, and the lowest three branches carry 80%. Tunnelling isn't calculated again for the mean values without four-phonon scattering, with one isotope of each element and in grains, but is held at 0.24 W/(m K).", "By the fitted force constants, the lowest optical mode at Γ is 114 cm⁻¹, with 61% of its kinetic energy on As and 39% on In; and the lowest mode of the waves that double the cell, at X, is 41 cm⁻¹, moving the atoms mostly across the wavevector, with 72% of its kinetic energy on In and 28% on As.", "At 600 K its phonons are strongly damped. Heat then also shifts their frequencies, which is left out, and can change the value by a third or more.", "A separate calculation of its harmonic spectrum, by frozen waves, found no imaginary mode at its own wavevectors.", "The remaining notes are on the crystal's structure and ground state.", "The crystal lies 241 meV per atom above another structure of this formula, a measured one (COD 1537448) in space group F-43m."]}, "run_times": {"this_property": ["Drawing of randomly displaced supercells: 1 s on 4 vCPUs (AMD EPYC).", "r²SCAN single point, 76 runs: from 19 s (30 atoms, 3×3×3 k-mesh) to 69 s (32 atoms, 80 k-points) on 16 vCPUs (AMD EPYC), summing to 49 min.", "phono3py and FourPhonon, phonon Boltzmann transport with three-phonon scattering and randomly sampled four-phonon processes, after a fit of force constants to given forces (2 atoms, 9,261 three-phonon q-points): 92 s on 16 vCPUs (AMD EPYC).", "Together these used 13 vCPU-hours."]}}